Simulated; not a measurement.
{"formula": "NaTi3F10", "space_group": "Fdd2", "property": "relaxed structure and formation energy", "method": {"name": "r²SCAN+U (U = 1.4 eV on Ti)", "program": "dft", "known_error": "On oxides and halides with a U in our tests, it missed measured formation enthalpies by 0.03 eV per atom and volumes by 1% on average. Its competing phases and elements may have used any of our builds. Put on one zero, their energies agreed within 0.13 meV per atom in nine of ten, but about one magnetic run in fifty ended in another state."}, "notes": ["The hull is built from a list of measured and predicted phases of these elements, in the same method. Most of those were relaxed by a learned potential and then loosely by DFT, which in a few left the potential's cell as it was.", "The energies of the metals with a U, and of O₂, F₂ and Cl₂, each have a shift that is fitted to measured formation enthalpies.", "In our tests on fluorides of Cr and Co, the method favoured the metal's higher valence by about 0.2 eV per metal atom, which bears on the energy above the hull.", "A label such as Ti1 counts that element's sites, in the structure's order.", "The formation energy is relative to bcc Na, Ti's fitted energy and F₂'s fitted energy.", "Our list of phases has no other structure of this formula, so none was compared.", "In our tests on five chlorides and bromides, the gap in r²SCAN with a U was up to 1.5 eV too narrow. We have tested no fluoride, whose gap may be several eV too narrow.", "r²SCAN+U can choose the wrong magnetic order, or give one to a crystal that really has none.", "A U can give moments to a compound with one d electron that really has none, as it does the metal SrVO₃, and VO₂, whose ions really pair."], "caution": "Some of these results are doubtful; see the notes after them.", "structure": {"cell": {"a": 13.39, "b": 15.861, "c": 7.582}, "sites": [["Na", "8a", 0, 0, 0], ["Ti", "8a", 0, 0, 0.4669], ["Ti", "16b", 0.0011, 0.2509, 0.463], ["F", "16b", 0.0009, 0.127, 0.4659], ["F", "16b", 0.0031, 0.3667, 0.4603], ["F", "16b", 0.052, 0.2484, 0.2126], ["F", "16b", 0.1015, 0.4969, 0.7783], ["F", "16b", 0.1064, 0.0023, 0.6404]], "relaxed_in": "r²SCAN+U (U = 1.4 eV on Ti)", "before_relaxation": {"source": "a calculated one from the Materials Project", "space_group": "Fdd2", "cell": {"a": 13.339, "b": 15.829, "c": 7.547}, "sites": [["Na", "8a", 0, 0, 0], ["Ti", "8a", 0, 0, 0.4721], ["Ti", "16b", 0.0009, 0.2506, 0.4681], ["F", "16b", 0.0005, 0.1268, 0.472], ["F", "16b", 0.0028, 0.3669, 0.4624], ["F", "16b", 0.0527, 0.2473, 0.2178], ["F", "16b", 0.1024, 0.4971, 0.7837], ["F", "16b", 0.1066, 0.0027, 0.6469]]}}, "values": {"formation_energy_eV_per_atom": -3.596, "energy_above_hull_meV_per_atom": 8, "band_gap_eV": 1.53, "gap_is_direct": false, "least_direct_gap_eV": 1.65, "density_g_per_cm3": 2.94, "volume_Å3_per_atom": 14.38, "magnetic_order": "ferromagnetic", "kind_of_order_is_decided_in_this_method": true, "net_moment_μB_per_formula_unit": 3.0, "dimensions_of_bonding": 3, "is_polar": true, "nearest_neighbours_Å": {"Ti–F": 1.84, "Na–F": 2.14}, "neighbours": {"Na": "8 F (2 at 2.14, 4 at 2.51 to 2.67 and 2 at 3.08 Å, the nearest two 164° apart) [distorted NaF₈ hexagonal bipyramid]", "Ti1 and Ti2": "6 F at 1.84 to 2.04 Å [TiF₆ octahedron, uneven bonds, angles 84 to 97°]", "F1": "2 Ti at 1.97 and 2.01 Å (180° apart)", "F2": "1 Ti at 1.84 Å and 1 Na at 2.14 Å", "F3 and F4": "2 Ti at 1.97 to 2.04 Å (140 to 147° apart) and 1 Na at 2.51 to 2.67 Å", "F5": "2 Ti at 1.94 and 2.02 Å (153° apart) and 1 Na at 3.08 Å"}, "shortest_distances_of_other_pairs_Å": {"Na–Ti": 3.54, "Ti–Ti": 3.79}, "lowest_mixture_of_other_formulas": [{"formula": "TiF3", "space_group": "C2/c", "share_of_atoms": 0.571, "formation_energy_eV_per_atom": -3.682, "structure_is_from": "the Materials Project"}, {"formula": "NaTiF4", "space_group": "Pbcn", "share_of_atoms": 0.429, "formation_energy_eV_per_atom": -3.501, "structure_is_from": "the Materials Project"}], "energy_above_that_mixture_meV_per_atom": 8}, "notes_on_the_results": {"notes": ["DFT reaches this structure both by itself and after a learned potential has taken the relaxation's first steps. No distortion of lower symmetry was looked for, except any that an order of spins or orbitals brings, so the crystal may be unstable against one.", "Through its 8 F, Na shares edges with 6 Ti, and corners with 2 Ti. Through its 6 F, Ti1 shares edges with 2 Na, and corners with 6 Ti (Ti–F–Ti 147 to 180°). Through its 6 F, Ti2 shares edges with 2 Na, and corners with 1 Na and 5 Ti (Ti–F–Ti 140 to 180°).", "Occupations of the d shells' natural orbitals, out of 1 for each spin, with U = 1.4 eV on Ti: Ti1, majority 0.97, 0.19, 0.17, 0.11, 0.09 and minority 0.17, 0.16, 0.08 × 2, 0.07; Ti2, majority 0.98, 0.20, 0.15, 0.11 × 2 and minority 0.18, 0.14, 0.09 × 2, 0.05.", "The electrons with a U may settle in several states, and this is the lowest that a search found in this cell.", "The band gap is indirect, from the zone-boundary point k = (1, 1, 0) to Γ. Both edges of the gap belong to the majority spin. The least direct gap within one spin lies at Γ. Here k is in the reciprocal axes of the conventional cell."]}, "run_times": {"relaxation_and_ground_state": ["The learned potential PET-MAD, first guess at the structure, which DFT may not use (28 atoms): 15 s on 4 vCPUs (Intel Xeon).", "r²SCAN+U single point, 9 runs (28 atoms): from 25 s (3×3×3 k-mesh, light settings) to 62 s (3×3×3 k-mesh, spin-polarised) on 4 vCPUs (Intel Xeon), summing to 6.7 min.", "r²SCAN+U single point, 23 runs (spin-polarised): from 12 s (28 atoms, 3×3×3 k-mesh, light settings) to 9.4 min (112 atoms, 48 k-points) on 16 vCPUs, summing to 28 min.", "r²SCAN+U search for the lowest filling of the orbitals, 3 runs (28 atoms, 2×2×2 k-mesh, spin-polarised, light settings): 20 s to 4.8 min each on 4 vCPUs (Intel Xeon), summing to 9.5 min.", "r²SCAN+U relaxation, 2 runs (28 atoms, 3×3×3 k-mesh, spin-polarised): 12 s (5 steps) and 47 s (8 steps) on 16 vCPUs.", "r²SCAN+U single point with band energies, 2 runs (28 atoms, 192 k-points, spin-polarised): 55 s (bands at 8 k-points) and 97 s (bands at 45 k-points) on 16 vCPUs (Intel Xeon).", "Together these used 9.4 vCPU-hours."]}}